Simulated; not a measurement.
{"formula": "C10H17BN4O5", "space_group": "P2_1", "property": "orbital make-up of the electronic states", "method": {"name": "r²SCAN+rVV10, with Löwdin's projections of the states", "program": "our DFT code", "known_error": "In our tests on 61 crystals, our DFT code and VASP agreed within 0.05 eV on a centre and 1 point on a share nine times in ten, but another choice of orbitals often changes a share by 10 to 60% of itself, and typically moves a centre by 0.1 eV, or by 0.3 for an early metal's d and 0.7 for a metal's p."}, "notes": ["Our DFT code projects the states on free atoms' orbitals, made orthogonal by Löwdin's method, and our own script averages over energy, so counts and shares are approximate.", "A shell's centre is the mean energy of the middle 80% of its filled states, over all its element's atoms, and its marks are the means around their 10% and 90% points. Its count includes its share of the bonds, so a formally empty shell has one too.", "What a shell has below the lowest energy that is counted, as in the 2s bands of N, O and F, is left out, so its count can be short.", "Energies are from the valence-band top, and states are counted down to −12 eV. A shell may have gaps between its marks, so its centre is a mean and needn't be a level. Weight in a distant band can pull a mark far out, and the centre too.", "The shares of the highest filled and the lowest empty state are means over any states that are degenerate with them. Those within 0.3 eV can differ, since a flatter band nearby can outweigh that state.", "The rest of the states lies in shells that aren't named, such as most elements' outer s, or in no orbital, as between the atoms.", "The remaining notes are on the crystal's structure and ground state.", "In a crystal of molecules, the gap in r²SCAN+rVV10 was typically 35 to 45% narrower than by G₀W₀ in our tests."], "values": {"filled_shells": {"C 2p": {"electrons_per_atom": 2.5, "centre_eV": -5.05, "lower_mark_eV": -9.1, "upper_mark_eV": -1.5}, "H 1s": {"electrons_per_atom": 0.6, "centre_eV": -5.11, "lower_mark_eV": -9.2, "upper_mark_eV": -1.2}, "B 2p": {"electrons_per_atom": 2.4, "centre_eV": -2.97, "lower_mark_eV": -6.5, "upper_mark_eV": -0.9}, "O 2p": {"electrons_per_atom": 4.7, "centre_eV": -3.4, "lower_mark_eV": -7.6, "upper_mark_eV": -0.6}, "N 2p": {"electrons_per_atom": 3.6, "centre_eV": -4.64, "lower_mark_eV": -9.9, "upper_mark_eV": -0.9}}, "shares_within_0.3_eV_of_the_valence_band_top_percent": {"O 2p": 33, "C 2p": 32, "N 2p": 28, "H 1s": 5, "the rest": 2}, "shares_within_0.3_eV_of_the_conduction_band_bottom_percent": {"C 2p": 64, "N 2p": 29, "H 1s": 1, "O 2p": 1, "the rest": 5}, "shares_of_the_highest_filled_state_percent": {"O 2p": 37, "C 2p": 30, "N 2p": 26, "H 1s": 5, "the rest": 2}, "shares_of_the_lowest_empty_state_percent": {"C 2p": 64, "N 2p": 28, "O 2p": 1, "H 1s": 1, "the rest": 5}}, "structure": {"cell": {"a": 6.805, "b": 7.914, "c": 11.763, "beta": 93.96}, "sites": [["C", "2a", 0.0547, 0, 0.3873], ["C", "2a", 0.1086, 0.4194, 0.9574], ["C", "2a", 0.1524, 0.0135, 0.5862], ["C", "2a", 0.1998, 0.0209, 0.4705], ["C", "2a", 0.1881, 0.484, 0.4761], ["C", "2a", 0.2195, 0.6386, 0.2313], ["C", "2a", 0.2633, 0.4433, 0.8731], ["C", "2a", 0.2936, 0.4403, 0.6776], ["C", "2a", 0.3048, 0.6249, 0.8392], ["C", "2a", 0.3981, 0.5981, 0.7257], ["H", "2a", 0.0302, 0.9539, 0.801], ["H", "2a", 0.0801, 0.9992, 0.2976], ["H", "2a", 0.0869, 0.2849, 0.9739], ["H", "2a", 0.1552, 0.9172, 0.1223], ["H", "2a", 0.1643, 0.4779, 0.0374], ["H", "2a", 0.1655, 0.6946, 0.8272], ["H", "2a", 0.2202, 0.3542, 0.2627], ["H", "2a", 0.2352, 0.0253, 0.968], ["H", "2a", 0.2702, 0.0365, 0.7527], ["H", "2a", 0.3509, 0.0397, 0.4514], ["H", "2a", 0.3851, 0.7053, 0.6676], ["H", "2a", 0.4014, 0.3863, 0.9083], ["H", "2a", 0.3935, 0.3537, 0.6383], ["H", "2a", 0.4349, 0.0303, 0.645], ["H", "2a", 0.4071, 0.8268, 0.9212], ["H", "2a", 0.4433, 0.0976, 0.9599], ["H", "2a", 0.446, 0.0702, 0.2551], ["B", "2a", 0.1096, 0.4732, 0.2656], ["O", "2a", 0.0742, 0.9988, 0.0772], ["O", "2a", 0.2036, 0.3611, 0.7674], ["O", "2a", 0.344, 0.0287, 0.917], ["O", "2a", 0.3626, 0.48, 0.4564], ["O", "2a", 0.4304, 0.7032, 0.9238], ["N", "2a", 0.0396, 0.4935, 0.3899], ["N", "2a", 0.1345, 0.4765, 0.5873], ["N", "2a", 0.294, 0.0253, 0.6684], ["N", "2a", 0.2983, 0.7601, 0.2035]], "relaxed_in": "r²SCAN+rVV10", "starting_structure": "a measured one from the Crystallography Open Database"}, "ground_state": {"method": "r²SCAN+rVV10", "program": "our DFT code", "energy_above_hull_meV_per_atom": 252, "magnetic_order": "none"}, "notes_on_the_results": {"notes": ["The remaining notes are on the crystal's structure and ground state.", "Its volume ends 6% smaller than in the measured structure from which it began. The calculation leaves out thermal and zero-point expansion."]}, "run_times": {"this_property": ["Our DFT code, r²SCAN+rVV10 single point with density of states (74 atoms, 48 k-points, 280-point k-mesh for the density of states): 2.7 min on 16 vCPUs (AMD EPYC)."]}}